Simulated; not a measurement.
{"formula": "RbPbYCl6", "space_group": "P-31c", "property": "electric field gradients and quadrupole couplings", "method": {"name": "r²SCAN+rVV10", "program": "dft", "known_error": "In our tests on 74 crystals, 83 quadrupole couplings of various elements lay typically 10% from the measured ones, and within 25% four times in five, though small ones can be far off."}, "notes": ["The gradients are for atoms at rest. Vzz is the tensor's principal value of largest size. A coupling is the size of eQVzz/h, for the isotope's tabulated quadrupole moment Q (Stone, IAEA, INDC(NDS)-0833, 2021).", "Spin–orbit coupling is left out, which can move the gradients at and beside Pb. In our tests it moved some heavy elements' by next to nothing, and Bi's in Bi₂Se₃ by over half.", "We haven't compared a gradient at Pb with measurement, so the known error doesn't cover it.", "The remaining notes are on the crystal's structure and ground state.", "The gap of a halide in r²SCAN+rVV10 is typically 25 to 35% too narrow, by our tests.", "With spin–orbit coupling a gap in r²SCAN+rVV10 is usually too narrow, so it needn't be nearer the real one than the gap without."], "values": {"sites": {"Rb": {"Vzz_1e21_V_per_m2": 0.73, "asymmetry": 0.0, "isotope": "87Rb", "quadrupole_coupling_size_MHz": 2.37, "highest_NQR_line_MHz": 1.18}, "Pb": {"Vzz_1e21_V_per_m2": 5.08, "asymmetry": 0.0}, "Y": {"Vzz_1e21_V_per_m2": 0.21, "asymmetry": 0.0}, "Cl": {"Vzz_1e21_V_per_m2": -4.25, "asymmetry": 0.6, "Vzz_axis": "at 86° to its shortest bond (to Y)", "isotope": "35Cl", "quadrupole_coupling_size_MHz": 8.39, "highest_NQR_line_MHz": 4.44}}}, "structure": {"cell": {"a": 7.298, "c": 13.123}, "sites": [["Rb", "2b", 0, 0, 0], ["Pb", "2c", "1/3", "2/3", 0.25], ["Y", "2d", "2/3", "1/3", 0.25], ["Cl", "12i", 0.0251, 0.3849, 0.6338]], "relaxed_in": "r²SCAN+rVV10", "starting_structure": "a calculated one from the Alexandria database"}, "ground_state": {"method": "r²SCAN+rVV10", "program": "dft", "energy_above_hull_meV_per_atom": 49, "magnetic_order": "none"}, "notes_on_the_results": {"notes": ["By Löwdin's projections, Cl's p orbital along the axis of Vzz holds 1.91 electrons, and the two across it 1.81 each on average. These counts move charge from anions to cations, so they compare only between sites with like neighbours, and to about 0.03 electron. In our tests an imbalance of under 0.2 electron followed the gradient poorly."]}, "run_times": {"this_property": ["r²SCAN+rVV10 single point with electric field gradients (18 atoms, 75 k-points): 10 s on 16 vCPUs (Intel Xeon).", "r²SCAN+rVV10 single point (18 atoms, 75 k-points): 16 s on 16 vCPUs (Intel Xeon).", "Together these used 6.9 vCPU-minutes."]}}